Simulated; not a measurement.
{"formula": "YIrSn", "space_group": "P-62m", "property": "Mössbauer parameters", "of": {"nucleus": "193Ir"}, "method": {"name": "r²SCAN", "program": "dft", "known_error": "These runs use's own PAW data, which differ from the ground state's."}, "notes": ["Spin–orbit coupling is left out, which can move the gradients at and beside Ir and Sn. In our tests it moved some heavy elements' by next to nothing, and Bi's in Bi₂Se₃ by over half."], "caution": "Some of these results are doubtful; see the notes after them.", "values": {"sites": {"Ir1": {"isomer_shift_mm_per_s": 0.21, "quadrupole_splitting_mm_per_s": 2.53, "Vzz_1e21_V_per_m2": 16.4, "asymmetry": 0, "Vzz_axis": "along c"}, "Ir2": {"isomer_shift_mm_per_s": 0.88, "quadrupole_splitting_mm_per_s": 6.53, "Vzz_1e21_V_per_m2": 42.3, "asymmetry": 0, "Vzz_axis": "along c"}}, "mean_isomer_shift_mm_per_s": 0.66}, "structure": {"cell": {"a": 7.484, "c": 3.91}, "sites": [["Y", "3f", 0.4058, 0, 0], ["Ir", "1a", 0, 0, 0], ["Ir", "2d", "1/3", "2/3", 0.5], ["Sn", "3g", 0.74, 0, 0.5]], "relaxed_in": "r²SCAN", "starting_structure": "a calculated one from the Open Quantum Materials Database"}, "ground_state": {"method": "r²SCAN", "program": "dft", "energy_above_hull_meV_per_atom": 0, "magnetic_order": "none"}, "notes_on_the_results": {"notes": ["The parameters are for atoms at rest. Velocities are for the γ ray of 73 keV. The splitting has the sign of eQVzz, for the ground level's tabulated quadrupole moment Q of +751 mb (Stone, IAEA, INDC(NDS)-0833, 2021). A site's number counts its element's sites in the structure's order.", "At Ir1, a coarser mesh of k-points changes the quadrupole splitting by 0.13 mm/s.", "By Löwdin's projections in the DFT code, Ir1's d orbitals hold 8.18 electrons, and dxy + dx²−y² − (dxz + dyz)/2 − dz² is +0.09, with z along the axis of Vzz; Ir2's d orbitals hold 8.22 electrons, and dxy + dx²−y² − (dxz + dyz)/2 − dz² is −0.05, with z along the axis of Vzz. These counts move charge from anions to cations, so they compare only between sites with like neighbours, and to about 0.03 electron. A positive imbalance makes Vzz more positive, but uneven p orbitals, which aren't counted, often outweigh it.", "The isomer shift is against Ir metal, from the density at the nucleus by a straight line that is fitted to the measured shifts of 7 sites. So few sites make the known error itself unsure, and five of them are complex ions, which we calculated in salts of our own choice."]}, "run_times": {"this_property": ["r²SCAN single point with electric field gradients (9 atoms, 2,541 k-points): 1.9 min on 4 vCPUs (Intel Xeon).", "r²SCAN single point with electric field gradients on a coarser k-mesh as a check (9 atoms, 1,296 k-points): 1.9 min on 4 vCPUs (Intel Xeon).", "r²SCAN single point (9 atoms, 637 k-points): 29 s on 4 vCPUs (AMD EPYC).", "Together these used 18 vCPU-minutes."]}}